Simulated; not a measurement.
{"formula": "Sn", "space_group": "Pm-3n", "property": "relaxed structure and formation energy", "method": {"name": "r²SCAN", "program": "dft", "known_error": "On elements in our tests, it missed measured volumes by 1.5% on average. Its competing phases and elements may have used any of our builds. Put on one zero, their energies agreed within 0.13 meV per atom in nine of ten, but about one magnetic run in fifty ended in another state."}, "notes": ["A learned potential took the relaxation's first steps, and DFT finished it. No distortion of lower symmetry was looked for, except any that an order of spins or orbitals brings, so the crystal may be unstable against one.", "The values with spin–orbit coupling rest on a further run, with no atom moved. All the others leave it out.", "The hull is built from a list of measured and predicted phases of these elements, in the same method. Most of those were relaxed by a learned potential and then loosely by DFT, which in a few left the potential's cell as it was.", "A label such as Sn1 counts that element's sites, in the structure's order.", "The formation energy is relative to grey Sn.", "The relaxed crystal is itself among the listed phases, one from the Materials Project."], "values": {"formation_energy_eV_per_atom": 0.044, "energy_above_hull_meV_per_atom": 44, "cohesive_energy_eV_per_atom": 3.22, "band_gap_eV": 1.01, "gap_is_direct": false, "least_direct_gap_eV": 1.03, "density_g_per_cm3": 4.95, "volume_Å3_per_atom": 39.8, "magnetic_order": "none", "formation_energy_with_spin_orbit_eV_per_atom": 0.045, "band_gap_with_spin_orbit_eV": 1.0, "least_direct_gap_with_spin_orbit_eV": 1.03, "dimensions_of_bonding": 3, "is_polar": false, "nearest_neighbours_Å": {"Sn–Sn": 2.82}, "neighbours": {"Sn1": "4 Sn at 2.86 Å [tetrahedron]", "Sn2": "4 Sn (1 at 2.82 and 3 at 2.83 Å) [tetrahedron]", "Sn3": "4 Sn (2 at 2.83 and 2 at 2.86 Å) [tetrahedron, angles 105 to 125°]"}}, "measured": ["Measured on Sn (α, Fd-3m): band gap 0.0 eV (0 K).", "Measured on Sn (Fd-3m): band gap 0 eV (at an unstated temperature).", "Measured on Sn (α (gray tin)): band gap 0.0 eV.", "Measured on Sn (α (gray tin), Fd-3m): band gap 0.0 eV (zero-gap).", "Measured on Sn (I41/amd): cohesive energy 301.2 kJ/mol (sublimation enthalpy at 298 K).", "Measured on Sn (I41/amd): cohesive energy 303 kJ/mol (atomisation enthalpy).", "Measured on Sn (phase not stated): cohesive energy 302 kJ/mol, or 3.13 eV per atom (heat of sublimation at 0 K, vapor pressure).", "Measured on Sn (phase not stated): density 7.3 g/cm³ (293 K, higher of two allotrope values).", "Measured on Sn (white tin (β, body-centred tetragonal), I41/amd): density 7.3 g/cm³.", "Measured on Sn (white tin, I41/amd): density 7.28 g/cm³ (293 K).", "Measured on Sn (grey, Fd-3m): formation enthalpy -2 kJ/mol (298 K).", "Measured on Sn (α, cubic, Fd-3m): formation enthalpy -2 kJ/mol (relative to β-Sn).", "Measured on Sn (gray, Fd-3m): formation enthalpy -0.5 kcal/mol (298 K).", "Measured on Sn (I41/amd): volume 27.05 Å³/atom (diffraction)."], "structure": {"cell": {"a": 12.233}, "sites": [["Sn", "6c", 0.25, 0, 0.5], ["Sn", "16i", 0.1835, 0.1835, 0.1835], ["Sn", "24k", 0, 0.3082, 0.1169]], "relaxed_in": "r²SCAN", "before_relaxation": {"source": "a calculated one from the Alexandria database", "space_group": "Pm-3n", "cell": {"a": 12.348}, "sites": [["Sn", "6c", 0.25, 0, 0.5], ["Sn", "16i", 0.1835, 0.1835, 0.1835], ["Sn", "24k", 0, 0.3083, 0.1169]]}}, "notes_on_the_results": {"notes": ["Another structure of this formula, a measured one (COD 9008568) in space group Fd-3m, lies 44 meV per atom below the crystal. That structure has a formation energy of 0.000 eV per atom and 35.6 Å³ per atom, and is listed with 2 atoms in its primitive cell. On its own mesh of k-points, that structure's gap is zero in r²SCAN.", "No moments survive from a start with parallel spins.", "The band gap is indirect, from a point near k = (0.28, 0, 0) to a point near k = (0.4, 0, 0). At their nearest, the two edges' k-points lie 0.06 Å⁻¹ apart. The least direct gap lies at a point near k = (0.38, 0, 0). Here k is in the reciprocal axes of the conventional cell.", "At its size, the gap in r²SCAN is typically 20 to 40% too narrow, by our tests, and can be under half the real one."]}, "run_times": {"relaxation_and_ground_state": ["The learned potential PET-MAD, first guess at the structure, which DFT may not use (46 atoms): 12 s on 4 vCPUs (Intel Xeon).", "r²SCAN single point (46 atoms, 2×2×2 k-mesh, spin-polarised): 27 s on 16 vCPUs (Intel Xeon).", "r²SCAN single point (46 atoms, 4 k-points): 39 s on 4 vCPUs (Intel Xeon).", "r²SCAN relaxation, 2 runs (46 atoms): 33 s (3×3×3 k-mesh, 5 steps) and 39 s (2×2×2 k-mesh, 4 steps) on 16 vCPUs (Intel Xeon).", "r²SCAN single point with band energies, 5 runs (46 atoms, 2×2×2 k-mesh): from 24 s (bands at 7 k-points) to 2.0 min (bands at 29 k-points) on 16 vCPUs (Intel Xeon), summing to 5.8 min.", "r²SCAN+SOC single point with band energies, 2 runs (46 atoms, 4 k-points, bands at 7 k-points): 72 s to 2.4 min each on 16 vCPUs (Intel Xeon).", "Together these used 3.0 vCPU-hours."]}}